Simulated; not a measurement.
{"formula": "LaAg2BiO2Se2", "space_group": "P4mm", "property": "phonon spectrum", "method": {"name": "harmonic phonons by finite displacements in r²SCAN", "program": "Our DFT code for the forces and phonopy 4.13 for the interpolation, with our own scripts for the force constants and sums", "known_error": "In our tests of r²SCAN, 11 of 136 crystals with a measured structure had an imaginary mode, and in 7 crystals whose lowest mode was at 20i to 73i cm⁻¹, VASP's lay within 9 cm⁻¹ of it."}, "notes": ["The force constants are from frozen waves at 6 distinct wavevectors, on a superlattice that is at least 8 Å across.", "The LO–TO splitting is from Born charges and ε∞ found by perturbation theory in our DFT code with r²SCAN.", "The optical frequencies at Γ are without the shift of the longitudinal modes.", "The zone's boundary is listed only where a wave doubles the cell.", "The dispersion's lines are in the reciprocal axes of the conventional cell, and run from Γ up to the wave that doubles the primitive cell. A point with * is interpolated, which is least sure for the lowest branches, and can make a real mode imaginary. At ζ = 0 the longitudinal modes have their shift for that direction. On a superlattice under 10 Å across, a low mode with * can be off by half or more, as one was in our test of HfVGe.", "A negative frequency is an imaginary one.", "The vibrations are calculated without spin–orbit coupling, which can shift them with such heavy atoms.", "The remaining notes are on the crystal's structure and ground state.", "The ground state's two gaps alone don't show whether spin–orbit coupling has inverted the bands.", "r²SCAN puts Cu's and Ag's filled d levels too high, so such a compound's gap is typically 0.6 to 1.1 eV too narrow, and can close.", "With spin–orbit coupling a gap in r²SCAN is usually too narrow, unless the bands are inverted, so it needn't be nearer the real one than the gap without."], "caution": "Some of these results are doubtful; see the notes after them.", "values": {"has_imaginary_modes": true, "most_imaginary_frequency_cm-1": -15, "most_imaginary_at": "M", "highest_frequency_cm-1": 509, "optical_frequencies_at_gamma_cm-1": [17, 17, 44, 44, 64, 78, 87, 87, 112, 112, 133, 133, 137, 153, 175, 247, 247, 329, 406, 406, 425], "highest_longitudinal_frequency_at_gamma_cm-1": 499, "frequencies_at_zone_boundary_cm-1": {"M": [-15, 40, 50, 50, 83, 83, 88, 94, 106, 109, 141, 141, 143, 143, 154, 167, 179, 179, 214, 281, 287, 287, 428, 509], "A": [-15, 40, 50, 50, 83, 83, 92, 94, 101, 109, 141, 141, 144, 144, 154, 167, 179, 179, 214, 281, 288, 288, 425, 508], "Z": [-13, -13, 28, 28, 54, 58, 62, 62, 65, 79, 79, 108, 108, 135, 135, 153, 171, 181, 248, 248, 329, 406, 406, 499], "R": [40, 49, 57, 66, 68, 75, 78, 84, 87, 98, 101, 109, 133, 144, 146, 148, 160, 174, 307, 315, 343, 369, 377, 446], "X": [41, 49, 54, 68, 73, 74, 78, 84, 87, 99, 101, 108, 131, 136, 149, 157, 158, 173, 307, 316, 345, 366, 377, 444]}, "dispersion_cm-1": {"(ζ, 0, 0)": {"ζ = 0": [0, 0, 0, 17, 35, 44, 64, 78, 84, 87, 96, 112, 123, 133, 134, 137, 153, 175, 247, 329, 359, 406, 408, 425], "ζ = 1/8*": [18, 20, 26, 39, 46, 52, 62, 67, 87, 96, 107, 111, 128, 131, 133, 141, 153, 169, 254, 326, 365, 403, 404, 420], "ζ = 1/4*": [31, 36, 45, 55, 56, 62, 68, 76, 86, 98, 109, 125, 128, 134, 138, 145, 154, 161, 273, 322, 369, 379, 395, 429], "ζ = 3/8*": [38, 50, 54, 58, 60, 72, 81, 86, 87, 94, 105, 116, 131, 135, 148, 152, 155, 168, 296, 318, 354, 368, 384, 440], "ζ = 1/2": [41, 49, 54, 68, 73, 74, 78, 84, 87, 99, 101, 108, 131, 136, 149, 157, 158, 173, 307, 316, 345, 366, 377, 444]}, "(ζ, ζ, 0)": {"ζ = 0": [0, 0, 0, 17, 35, 44, 64, 78, 84, 87, 96, 112, 123, 133, 134, 137, 153, 175, 247, 329, 359, 406, 408, 425], "ζ = 1/8*": [24, 24, 29, 40, 53, 56, 65, 81, 92, 97, 107, 120, 129, 130, 132, 143, 153, 164, 242, 326, 378, 393, 396, 429], "ζ = 1/4*": [24, 41, 42, 51, 55, 83, 83, 90, 102, 113, 125, 127, 130, 134, 145, 149, 157, 160, 233, 309, 347, 357, 403, 465], "ζ = 3/8*": [16, 49, 51, 54, 66, 75, 92, 94, 104, 116, 134, 137, 138, 142, 152, 164, 169, 173, 224, 284, 305, 315, 421, 497], "ζ = 1/2": [-15, 40, 50, 50, 83, 83, 88, 94, 106, 109, 141, 141, 143, 143, 154, 167, 179, 179, 214, 281, 287, 287, 428, 509]}, "(0, 0, ζ)": {"ζ = 0": [0, 0, 0, 17, 17, 44, 44, 64, 83, 87, 87, 112, 112, 133, 133, 151, 172, 180, 247, 247, 329, 406, 406, 499], "ζ = 1/8*": [-9, -9, 15, 22, 22, 46, 46, 64, 81, 87, 87, 112, 112, 133, 133, 151, 172, 180, 247, 247, 329, 406, 406, 499], "ζ = 1/4*": [-12, -12, 26, 26, 29, 51, 51, 64, 76, 85, 85, 110, 110, 134, 134, 152, 172, 181, 247, 247, 329, 406, 406, 499], "ζ = 3/8*": [-12, -12, 28, 28, 43, 58, 58, 65, 67, 81, 81, 109, 109, 134, 134, 153, 172, 181, 248, 248, 329, 406, 406, 499], "ζ = 1/2": [-13, -13, 28, 28, 54, 58, 62, 62, 65, 79, 79, 108, 108, 135, 135, 153, 171, 181, 248, 248, 329, 406, 406, 499]}}, "density_of_states": {"bin_width_cm-1": 40, "percent_of_modes": [5, 21, 19, 23, 6, 1, 3, 5, 4, 5, 3, 2, 1], "percent_imaginary": 0.2}, "mean_frequency_cm-1": null, "zero_point_energy_meV_per_atom": null, "vibrational_entropy_J_per_K_mol_atoms": null, "isochoric_heat_capacity_J_per_K_mol_atoms": null}, "structure": {"cell": {"a": 4.066, "c": 9.49}, "sites": [["Ag", "2c", 0.5, 0, 0], ["La", "1a", 0, 0, 0.3693], ["Bi", "1b", 0.5, 0.5, 0.6255], ["O", "2c", 0.5, 0, 0.5044], ["Se", "1a", 0, 0, 0.8064], ["Se", "1b", 0.5, 0.5, 0.204]], "relaxed_in": "r²SCAN", "starting_structure": "a calculated one from the Open Quantum Materials Database"}, "ground_state": {"method": "r²SCAN", "program": "our DFT code", "energy_above_hull_meV_per_atom": 11, "magnetic_order": "none"}, "notes_on_the_results": {"notes": ["There are imaginary modes at 3 of the 6 wavevectors that were calculated. The lowest calculated mode is 15i cm⁻¹ at M. It has 100% of its kinetic energy on Ag, and moves the atoms mostly perpendicular to c. Ag moves furthest. So the crystal would probably distort at 0 K, unless zero-point motion prevents it. Heat can make such a structure stable, which harmonic phonons can't show.", "The sums over the modes don't count as values, since they need every mode to be real. With every imaginary mode, which is 0.2% of all, taken as a real one of the same size, the sums over the zone give a mean frequency of 163 cm⁻¹, a zero-point energy of 30.4 meV per atom, and at 298 K an entropy of 38.6 and a heat capacity of 23.2 J/(K·mol of atoms). The lowest gap in the spectrum runs from 181 to 214 cm⁻¹."]}, "run_times": {"this_property": ["Our DFT code, r²SCAN single point (8 atoms, 512 k-points): 32 s on 4 vCPUs (AMD EPYC).", "Our DFT code, r²SCAN single point, 42 runs: from 20 s (8 atoms, 512 k-points) to 65 s (16 atoms, 256 k-points) on 16 vCPUs, summing to 27 min.", "Our DFT code, r²SCAN DFPT permittivity and Born charges with their ground state (8 atoms, 144 k-points, 486-point k-mesh for the density and further k-points of its own for the field's response): 64 s on 16 vCPUs (AMD EPYC).", "phonopy, phonon spectrum and thermal properties from given force constants (8 atoms): 2 s on 4 vCPUs (Intel Xeon).", "phonopy, phonon density of states from given force constants (8 atoms): 2 s on 4 vCPUs (Intel Xeon).", "phonopy, phonon dispersion from given force constants (8 atoms): 2 s on 4 vCPUs (Intel Xeon).", "Together these used 7.5 vCPU-hours."]}}